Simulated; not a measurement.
{"formula": "Ag2InAlO4", "space_group": "P-3m1", "property": "point defect", "of": {"defect": "In vacancy"}, "method": {"name": "HSE06 supercell at one k-point, with the atoms held where r²SCAN left them after a search in PBEsol, and corrected for its size", "program": "VASP 6.6.1, with our DFT code for the band gap and the permittivities, and pydefect 0.10.1 for the correction", "known_error": "This sort of defect wasn't checked systematically, but donors' levels deeper than 0.1 eV were 0.3 eV from measured ones on average, and anion vacancies' 0.5 eV; it binds localised holes less deeply than our study in r²SCAN, by up to 2 eV in the widest gaps."}, "notes": ["Charges from +1 to −3 were calculated, in a supercell of 96 atoms whose images lie 10.6 Å apart. There, at one mean-value k-point, away from Γ, VASP relaxed 27 defect structures with PBEsol, and then, with r²SCAN, the best at each charge that the defect held. A relaxation stops, often at its first step in the second functional, once it is predicted to gain under 4 meV more in the first or 8 meV in the second, and that gain is counted. One that runs out of steps may have up to 50 meV left. The size correction (after Kumagai and Oba) uses a static permittivity of 7.8 to 10.8 by axis.", "At a charge of −1 or above, the vacancy's holes can bond the anions around it in many ways. So further starting structures brought those anions together, or moved one towards the empty site. The most promising new structures, if any, were also relaxed in r²SCAN, and count where it finds them clearly lower. A still lower one isn't ruled out.", "Only the nearest neighbours are listed, so longer bonds may be left out.", "The remaining notes are on the crystal's structure and ground state.", "r²SCAN puts Cu's and Ag's filled d levels too high, so such a compound's gap is typically 0.8 to 1.5 eV too narrow, and can close."], "caution": "Some of these results are doubtful; see the notes after them.", "structure": {"cell": {"a": 3.071, "c": 12.557}, "sites": [["Ag", "2d", "1/3", "2/3", 0.2604], ["In", "1a", 0, 0, 0], ["Al", "1b", 0, 0, 0.5], ["O", "2d", "1/3", "2/3", 0.094], ["O", "2d", "1/3", "2/3", 0.4279]], "relaxed_in": "r²SCAN", "starting_structure": "a calculated one from the Open Quantum Materials Database"}, "values": {"host_band_gap_eV": 2.04, "stable_charges": null, "transition_levels": [{"charges": "+1/-1", "above_valence_band_eV": null, "below_conduction_band_eV": null}, {"charges": "-1/-2", "above_valence_band_eV": 0.82, "below_conduction_band_eV": 1.23}, {"charges": "-2/-3", "above_valence_band_eV": 1.2, "below_conduction_band_eV": 0.84}]}, "ground_state": {"method": "r²SCAN", "program": "our DFT code", "energy_above_hull_meV_per_atom": 96, "magnetic_order": "none"}, "notes_on_the_results": {"notes": ["VASP then ran HSE06 on five of the defect's structures and on the perfect cell, with the atoms held. Those are the states that were stable in r²SCAN or might become so, and the hybrid hasn't tested any other charge. The valence-band top is the perfect cell's highest level, moved by r²SCAN's step from its k-point to the true top, and the gap of 2.0 eV is HSE06's by our DFT code.", "As the Fermi level rises through the gap, the defect's charge seems to go from +1 to −1, then −2, then −3. (+1/−1) isn't settled: at a charge of 0, its hole might trap itself in so polar a crystal, and no distortion that would trap it was calculated. Whatever that state's energy, the charges +1 and −1 cross 0.61 eV above the valence-band top and 1.44 eV below the conduction-band bottom, so the acceptor level is at least that deep. The charge of +1 may not be stable at all, since the state at a charge of 0 may lie lower. (−1/−2) lies 0.82 eV above the valence-band top and 1.23 eV below the conduction-band bottom. (−2/−3) lies 1.20 eV above the valence-band top and 0.84 eV below the conduction-band bottom.", "Counting from the valence-band top, the study from r²SCAN's energies, in the same gap, has (+1/−1) unsettled at 0.53 eV; (−1/−2) unsettled at 0.62 eV; (−2/−3) at 1.23 eV. That study's energy at a charge of −2 isn't plain r²SCAN's, whose self-interaction tends to spread a carrier. The trapped hole's energy is taken from its orbital, as calculated in the same structure without that carrier.", "At a charge of −3, its 6 nearest O (at first 2.13 Å away) move about 0.1 Å outwards. At a charge of −2, with one unpaired electron and 68% of the atoms' spin on one O, its 6 nearest O (at first 2.13 Å away) move about 0.1 Å outwards. At a charge of −1, its 6 nearest O (at first 2.13 Å away) move by up to 0.2 Å outwards and 0.4 Å inwards, and two O have formed a bond of 1.54 Å. At a charge of +1, one O atom nearby moves 1.7 Å towards the site, and then has 2 O at 1.47 Å.", "At a charge of +1, HSE06 leaves a force of 1.3 eV/Å, net of any in the perfect cell, on an atom, so that state might gain up to some tenths of an eV by relaxing. With self-interaction taken out, the study in r²SCAN traps a hole 1.23 eV from the valence-band top, at a charge of −2. Methods can differ by half an eV or more on such a carrier, even on one structure.", "The study in r²SCAN has these doubts, which the hybrid hasn't tested. With the Fermi level at the conduction-band bottom, Al on In's site and a distant vacancy of Al together cost 0.8 eV less, so there this vacancy may turn into such a pair. With the Fermi level at the valence-band top, Ag on In's site and a distant vacancy of Ag together cost 2.3 eV less, so there this vacancy may turn into such a pair."]}, "run_times": {"this_property": ["Our DFT code, r²SCAN single point (8 atoms, 144 k-points): 8 s on 4 vCPUs (Intel Xeon).", "Our DFT code, HSE06 single point with band energies (8 atoms, 225 k-points, bands at 2 k-points): 27 s on 16 vCPUs (AMD EPYC).", "Our DFT code, r²SCAN single point with band energies (8 atoms, 225 k-points, bands at 4 k-points): 9 s on 4 vCPUs (Intel Xeon).", "Our DFT code, r²SCAN DFPT Γ-point phonons, permittivity and Born charges with their ground state (8 atoms, 225 k-points, further k-points of its own for the field's response): 31 s on 16 vCPUs (AMD EPYC).", "pydefect, finite-size charge corrections, 42 runs: 2 to 4 s each on 4 vCPUs, summing to 1.9 min.", "Its runs, timed or not, include those on the perfect crystal, and the semilocal search for the defect's structures."]}}